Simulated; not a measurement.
{"formula": "NiRh3B2", "space_group": "Ibam", "property": "orbital make-up of the electronic states", "method": {"name": "r²SCAN, with Löwdin's projections of the states", "program": "our DFT code", "known_error": "In our tests on 61 crystals, our DFT code and VASP agreed within 0.05 eV on a centre and 1 point on a share nine times in ten, but another choice of orbitals often changes a share by 10 to 60% of itself, and typically moves a centre by 0.1 eV, or by 0.3 for an early metal's d and 0.7 for a metal's p."}, "notes": ["Our DFT code projects the states on free atoms' orbitals, made orthogonal by Löwdin's method, and our own script averages over energy, so counts and shares are approximate.", "A shell's centre is the mean energy of the middle 80% of its filled states, over all its element's atoms, and its marks are the means around their 10% and 90% points. Its count includes its share of the bonds, so a formally empty shell has one too.", "Energies are from the Fermi level, and states are counted down to −12 eV, or −17 for B 2p. A shell may have gaps between its marks, so its centre is a mean and needn't be a level. Weight in a distant band can pull a mark far out, and the centre too.", "Densities of states are of both spins, and are converged to about 5%, except beside narrow peaks and in dips. Those at the Fermi level are averaged over about 0.1 eV, so beside a steep edge they take in its tail.", "The rest of the states lies in shells that aren't named, such as most elements' outer s, or in no orbital, as between the atoms. Most metals' empty p shells aren't projected on, so their neighbours' counts and shares take in part of that weight."], "caution": "The crystal's structure or ground state is in some doubt; see the notes after the results.", "values": {"filled_shells": {"Ni 3d": {"electrons_per_atom": 8.8, "centre_eV": -1.76, "lower_mark_eV": -3.9, "upper_mark_eV": -0.5}, "Rh 4d": {"electrons_per_atom": 8.2, "centre_eV": -3.2, "lower_mark_eV": -6.2, "upper_mark_eV": -0.8}, "B 2p": {"electrons_per_atom": 2.4, "centre_eV": -4.61, "lower_mark_eV": -6.3, "upper_mark_eV": -2.0}}, "states_at_the_fermi_level_per_eV_per_atom": 0.58, "mean_states_per_eV_per_atom_in_ranges_from_the_fermi_level": {"−1.5 to 0 eV": 1.16, "−0.3 to 0 eV": 0.62, "0 to 0.3 eV": 0.63, "0 to 1.5 eV": 0.4}, "shares_at_the_fermi_level_percent": {"Rh 4d": 57, "Ni 3d": 29, "B 2p": 6, "the rest": 9}, "states_at_the_fermi_level_per_eV_per_atom_of_its_element": {"Ni 3d": 0.99, "Rh 4d": 0.66, "B 2p": 0.1}}, "structure": {"cell": {"a": 5.092, "b": 9.903, "c": 5.383}, "sites": [["Ni", "4c", 0, 0, 0], ["Rh", "4b", 0.5, 0, 0.25], ["Rh", "8g", 0, 0.2233, 0.25], ["B", "8j", 0.1981, 0.3593, 0]], "relaxed_in": "r²SCAN", "starting_structure": "a calculated one from the Alexandria database"}, "ground_state": {"method": "r²SCAN", "program": "our DFT code", "energy_above_hull_meV_per_atom": 35, "magnetic_order": "antiferromagnetic", "kind_of_order_is_decided_in_this_method": false}, "notes_on_the_results": {"notes": ["Within 1.5 eV of the Fermi level the density of states, per eV and atom and averaged over about 0.1 eV, is highest (1.66) at −1.20 eV. It stays above half of that from −2.73 to −0.33 eV, which reaches beyond those 1.5 eV. Within 1.5 eV of the Fermi level it is lowest (0.24) at the upper end of that range.", "The remaining notes are on the crystal's structure and ground state.", "Another structure of this formula, one from Alexandria in space group C2/m, lies 21 meV per atom below the crystal.", "The magnetic order is undecided, since the lowest states are too close to rank with confidence. DFT often gives a metal weak moments that the real one lacks, so this one's may not be real."]}, "run_times": {"this_property": ["Our DFT code, r²SCAN single point with density of states (24 atoms, 8×8×8 k-mesh, 14×14×14 k-mesh for the density of states, spin-polarised): 4.7 min on 16 vCPUs (AMD EPYC)."]}}